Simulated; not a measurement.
{"formula": "Al2GeO4", "space_group": "Ama2", "property": "Seebeck coefficient against doping and temperature", "of": {"carriers": "electrons"}, "method": {"name": "Boltzmann equation at a constant relaxation time, on r²SCAN's bands with spin–orbit coupling", "program": "The DFT code and BoltzTraP2 26.3.1", "known_error": "In our only tests with gaps over 1 eV in r²SCAN, on three oxides and TiCoSb, whose gaps reach 2.2 eV, it fell short of all 14 measured coefficients, typically by a third. Our checks add no k-points between the lines that a note describes, so a value can occasionally be off by several times what they show, above all where many bands cross near an edge, as in a supercell."}, "notes": ["Each mass is that of one parabolic band with as many electrons and the same conductivity or Seebeck coefficient.", "The values without an axis are for grains of all orientations side by side.", "While one sign of carrier conducts, the coefficient depends on how the relaxation time changes with energy, and not on its length. The second set of values has scattering in proportion to the density of states, which in doped crystals missed measurements by more, nearly always falling short, and sometimes had the wrong sign.", "Doping only moves the Fermi level in the static crystal's bands, which is crude at 10²¹ per cm³. Phonon drag and polarons are left out, and whether the crystal can be so doped or so heated isn't calculated.", "The remaining notes are on the crystal's structure and ground state.", "The gap in r²SCAN is typically 20 to 30% too narrow, by our tests."], "values": {"net_doping_per_cm3": [1e+18, 1e+19, 1e+20, 1e+21], "seebeck_coefficient_microvolt_per_K": {"300 K": [-517, -324, -167, -73], "600 K": [-662, -465, -278, -118], "900 K": [-726, -528, -333, -151]}, "seebeck_coefficient_with_scattering_by_density_of_states_microvolt_per_K": {"300 K": [-440, -245, -72, -44], "600 K": [-549, -352, -168, -62], "900 K": [-625, -427, -236, -89]}, "seebeck_coefficient_by_axis_microvolt_per_K": {"a": {"300 K": [-522, -329, -174, -74], "600 K": [-669, -472, -284, -121], "900 K": [-729, -531, -336, -151]}, "b": {"300 K": [-504, -309, -143, -54], "600 K": [-629, -432, -246, -105], "900 K": [-703, -505, -312, -146]}, "c": {"300 K": [-528, -336, -185, -82], "600 K": [-682, -485, -296, -123], "900 K": [-738, -540, -343, -154]}}, "conductivity_over_relaxation_time_1e18_per_ohm_m_s": {"300 K": [0.027, 0.27, 2.6, 22], "600 K": [0.024, 0.23, 2.3, 20], "900 K": [0.02, 0.2, 2.0, 18]}, "conductivity_over_relaxation_time_by_axis_1e18_per_ohm_m_s": {"a": {"300 K": [0.029, 0.28, 2.8, 26], "600 K": [0.026, 0.26, 2.6, 24], "900 K": [0.023, 0.23, 2.3, 21]}, "b": {"300 K": [0.029, 0.29, 2.6, 14], "600 K": [0.02, 0.2, 1.9, 13], "900 K": [0.015, 0.15, 1.5, 12]}, "c": {"300 K": [0.023, 0.23, 2.3, 26], "600 K": [0.024, 0.24, 2.4, 24], "900 K": [0.022, 0.22, 2.2, 21]}}, "fermi_level_above_the_conduction_band_bottom_eV": {"300 K": [-0.08, -0.02, 0.06, 0.2], "600 K": [-0.24, -0.12, 0.0, 0.18], "900 K": [-0.44, -0.26, -0.07, 0.15]}, "conductivity_mass_in_electron_masses": {"300 K": [1.0, 1.1, 1.1, 1.3], "600 K": [1.2, 1.2, 1.2, 1.4], "900 K": [1.4, 1.4, 1.4, 1.6]}, "seebeck_mass_in_electron_masses": {"300 K": [1.2, 1.2, 1.5, 2.5], "600 K": [1.8, 1.9, 2.0, 2.2], "900 K": [2.0, 2.0, 2.0, 2.1]}, "highest_power_factor_over_relaxation_time_1e10_W_per_m_K2_s": {"300 K": 13, "600 K": 29, "900 K": 41}, "doping_at_that_power_factor_per_cm3": {"300 K": 6e+20, "600 K": 7e+20, "900 K": 8e+20}, "seebeck_coefficient_at_that_power_factor_microvolt_per_K": {"300 K": -96, "600 K": -147, "900 K": -168}, "with_a_coefficient_of_at_least_100_microvolt_per_K": {"highest_power_factor_over_relaxation_time_1e10_W_per_m_K2_s": {"300 K": 13}, "doping_at_that_power_factor_per_cm3": {"300 K": 5e+20}, "seebeck_coefficient_at_that_power_factor_microvolt_per_K": {"300 K": -101}}, "gap_of_these_bands_eV": 4.59}, "structure": {"cell": {"a": 8.102, "b": 9.571, "c": 4.963}, "sites": [["Al", "8c", 0.0522, 0.1677, 0], ["Ge", "4b", 0.25, 0.0825, 0.4914], ["O", "4a", 0, 0, 0.0708], ["O", "4b", 0.25, 0.1882, 0.1622], ["O", "8c", 0.0763, 0.2042, 0.6511]], "relaxed_in": "r²SCAN", "starting_structure": "a guess, made by putting other elements into another crystal's structure, and relaxing or resizing it with learned potentials"}, "ground_state": {"method": "r²SCAN", "program": "dft", "energy_above_hull_meV_per_atom": 139, "magnetic_order": "none"}, "notes_on_the_results": {"notes": ["The bands have a gap of 4.59 eV, against a gap of 4.59 eV without spin–orbit coupling.", "Within 0.3 eV of their bottom, the conduction bands have minima at Γ (one valley) and at the zone-boundary point k = (0, 0.5, 0.5) (2 valleys, 0.10 eV higher). Here k is in the reciprocal axes of the conventional cell. Valleys with a barrier of under 15 meV between them count as one. Where two bands cross, the interpolation can make the crossing look like a valley.", "The sums count the calculated bands' states within 1.2 eV of the band edges, with BoltzTraP2's limit on the Fermi function's argument (fd._FD_XMAX) set to 60. For the second set, our script finds the mean squared velocity at each energy in bins of 0.005 meV, on up to eight randomly shifted k-meshes.", "BoltzTraP2 interpolated the bands from 486 k-points that symmetry leaves distinct, and misses further points near the edges by about 1 meV. The crystal's lattice planes lie up to 8.1 Å apart, so each k-point near a band edge was put on a line of 16 across the zone, at right angles to those planes. As a check, the sums were repeated with lines of half as many, and with a Fourier series that is smoother from one line to the next, each time with other random shifts. That changes the given tables of Seebeck coefficients and conductivities by 2% or less, with a coefficient's size taken as at least 86 μV/K and at most 500.", "The highest power factor is sought among the dopings of 10¹⁷ to 10²¹ per cm³ that give the coefficient the carriers' own sign, and leave the Fermi level within 0.5 eV of the gap. At 300 K its coefficient is under 100 μV/K in size, so the carriers' own conduction of heat would leave a poor thermoelectric."]}, "run_times": {"this_property": ["r²SCAN+SOC single point with band energies, 2 runs (14 atoms, 48 k-points): 20 s (bands at 52 k-points) and 33 s (bands at 145 k-points) on 16 vCPUs (AMD EPYC).", "r²SCAN+SOC single point with band energies, 2 runs (14 atoms, 48 k-points): 87 s (bands at 165 k-points) and 7.8 min (bands at 166 k-points) on 16 vCPUs (Intel Xeon).", "BoltzTraP2, band interpolation and Boltzmann transport, 3 runs (14 atoms, 14 bands): from 50 s (486 irreducible k-points) to 60 s (252 irreducible k-points) on 4 vCPUs (AMD EPYC), summing to 2.7 min.", "BoltzTraP2, band interpolation and search for valleys (14 atoms, 14 bands, 161 irreducible k-points): 3 s on 4 vCPUs (AMD EPYC).", "Together these used 2.9 vCPU-hours."]}}